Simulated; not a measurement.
{"formula": "CaB4O7", "space_group": "Pmn2_1", "property": "point defect", "of": {"defect": "C on O's site", "site": ["O", "4b", 0.2251, 0.8629, 0.6571]}, "method": {"name": "r²SCAN supercell at one k-point, searched from several starting structures in PBEsol, relaxed in VASP, given its energies by single points in our DFT code, corrected for its size, and set against HSE06's band edges", "program": "VASP 6.6.1 for the supercells' structures, with our DFT code for their energies, our DFT code for the band edges and the permittivity, and pydefect 0.10.1 for the correction", "known_error": "Twenty-four acceptors' levels were 0.26 eV from measured ones on average, and mostly too deep; formation energies were 0.5 eV off for Schottky and Frenkel pairs, nearly all in halides, and a like calculation of neutral oxygen vacancies was 0.8 eV off. All those tests but the oxygen vacancies' had VASP's energies for the supercells, and not our DFT code's. The cells weren't relaxed again in our DFT code, which would usually change the energies only slightly. A capture's relaxation and emission peak are more sensitive to that."}, "notes": ["The remaining notes are on the crystal's structure and ground state.", "A real form can lie above another if it is made at high pressure or temperature. DFT can also misrank two forms, as r²SCAN puts rutile above anatase, and hcp Co above bcc.", "The gap in r²SCAN is typically 20 to 30% too narrow, by our tests."], "caution": "The crystal's structure or ground state is in some doubt; see the notes after the results.", "values": {"host_band_gap_eV": 8.59, "stable_charges": [4, 2, 1, 0, -1, -2], "further_charges_may_be_stable": true, "transition_levels": [{"charges": "+4/+2", "above_valence_band_eV": 1.81, "below_conduction_band_eV": 6.78}, {"charges": "+2/+1", "above_valence_band_eV": 2.15, "below_conduction_band_eV": 6.44}, {"charges": "+1/0", "above_valence_band_eV": 2.16, "below_conduction_band_eV": 6.43}, {"charges": "0/-1", "above_valence_band_eV": 3.01, "below_conduction_band_eV": 5.58}, {"charges": "-1/-2", "above_valence_band_eV": 5.12, "below_conduction_band_eV": 3.47}], "formation_energy_with_fermi_level_at_valence_band_top_eV": {"+4": -4.04, "+3": -1.91, "+2": -0.41, "+1": 1.73, "0": 3.89, "-1": 6.9, "-2": 12.03}, "formation_energy_with_fermi_level_in_mid_gap_eV": 2.61, "growth_for_these_energies": {"favours_the_defect": "most", "chemical_potentials_from_elements_at_0_K_eV": {"C": 0.0, "O": -4.17}, "in_equilibrium_with": ["elemental C", "solid Ca₂B₆O₁₁ from the Materials Project", "solid CaB₆O₁₀ from the Materials Project", "solid B₆O from the Materials Project"]}, "unpaired_electrons": {"+4": 0, "+2": 0, "+1": 1, "0": 0, "-1": 1, "-2": 0}, "capture_of_a_carrier": {"charge_before": -2, "captures": "hole", "zero_phonon_line_eV": 5.12, "relaxation_energy_eV": null, "mean_phonon_energy_meV": null, "huang_rhys_factor": null, "classical_barrier_to_nonradiative_capture_eV": null, "emission_peak_if_radiative_eV": null, "emission_width_at_300_K_eV": null}}, "structure": {"cell": {"a": 10.583, "b": 4.367, "c": 4.192}, "sites": [["Ca", "2a", 0, 0.1955, 0], ["B", "4b", 0.1206, 0.6731, 0.4933], ["B", "4b", 0.2493, 0.8218, 0.0164], ["O", "2a", 0, 0.7831, 0.6033], ["O", "4b", 0.1336, 0.7229, 0.1529], ["O", "4b", 0.1378, 0.3522, 0.5704], ["O", "4b", 0.2251, 0.8629, 0.6571]], "relaxed_in": "r²SCAN", "starting_structure": "a calculated one from the Materials Project"}, "ground_state": {"method": "r²SCAN", "program": "our DFT code", "energy_above_hull_meV_per_atom": 6, "magnetic_order": "none"}, "notes_on_the_results": {"notes": ["Charges from +4 to −2 were calculated, in a supercell of 120 atoms whose images lie 9.5 Å apart. There, at one mean-value k-point, away from Γ, VASP relaxed 24 defect structures with PBEsol, and then, with r²SCAN, the best at each charge that the defect held. A relaxation stops, often at its first step in the second functional, once it is predicted to gain under 4 meV more in the first or 8 meV in the second, and that gain is counted. One that runs out of steps may have up to 50 meV left. The size correction (after Kumagai and Oba) uses a static permittivity of 9.9 to 13.5 by axis. Of three sites it is on the one that is lowest at a charge of −2, by 2.37 and 2.44 eV in PBEsol. Its other charges were started only there, and on another site its levels may differ. Of the four sites that O has, only three were calculated.", "Aligned by the mean electrostatic potential, HSE06's valence-band top lies 0.89 eV below r²SCAN's, and its conduction-band bottom 0.56 eV above r²SCAN's, whose gap is 7.13 eV with the supercell's settings. Unless it is said below, a deep level stays put while those edges move, so its depth changes by that edge's shift.", "The formation energies and levels are from single points in our DFT code with r²SCAN, at the same k-point, on the structures that VASP relaxed: the perfect cell's and the defect's at charges of +4, +3, +2, +1, 0, −1 and −2. The elements' energies are our DFT code's too, as the chemical potentials are. The structures, the spins, the orbitals that decide which states count and the relaxation that follows a capture are VASP's. So are r²SCAN's own gap and band edges above, and the energy by which the perfect crystal traps a carrier, which therefore compares only roughly with the energies here.", "The level (+4/+2) takes more than one electron at once (negative U), and there the charge +3 lies 0.32 eV higher.", "At a charge of −2, it has 3 B at 1.51 Å, where O had 3 B at 1.53 Å. At a charge of −1, with one unpaired electron and 65% of the atoms' spin on one C, it has 3 B at 1.54 Å, where O had 3 B at 1.53 Å. At a charge of 0, it has 3 B at 1.57 Å, where O had 3 B at 1.53 Å. At a charge of +1, with one unpaired electron and 70% of the atoms' spin on one C, it has 1 O at 1.51 Å and 2 B at 1.52 to 1.56 Å, where O had 3 B at 1.53 Å (of which 1 B is now 2.32 Å away), and lies 0.5 Å off the site. At a charge of +2, it has 1 O at 1.32 Å and 2 B at 1.53 to 1.59 Å, where O had 3 B at 1.53 Å (of which 1 B is now 2.48 Å away), and lies 0.6 Å off the site.", "These energies put the crystal 2 meV per atom above its competing phases of other formulas, which is within the functional's error, so it is taken as level with them, which narrows the chemical potentials' range or fixes them.", "At a charge of −2 the defect can capture a hole from the valence-band top, which frees 5.12 eV. The energy that the atoms then give to phonons is too sensitive to the small forces that were left on the initial structure, so it isn't given, and nor is what follows from it. Any error in HSE06's gap passes into these energies. The hole is taken from its band's edge, though by this method it first traps itself in this crystal, by 1.11 eV, which would lower the zero-phonon line by as much.", "O₂ is taken as no richer than at 1000 K and 1 bar, and all else is at 0 K. With the Fermi level less than 1.01 eV above the valence-band top, or less than 2.58 eV below the conduction-band bottom, its energy is below zero, so it would form until it had pushed the Fermi level back.", "The size correction reaches 2.5 eV, so the energy at a charge of +4 is less sure. The charge +1 is stable by only 0.01 eV, which is within this method's error, so it may not be stable at all. Its structure at a charge of +4 isn't described here, and may differ by bonds that are broken or made. No charge more positive than +4 was calculated, though it may reach one, so a level may be missing, and the formation energy too high. Only the nearest neighbours are listed, so longer bonds may be left out. HSE06 often makes so wide a gap too narrow, by a few tenths of an eV or, in the widest, by over 2 eV, so levels may lie further from one edge or both than is given, and one just inside the true gap may be missed. The edges' error also passes into the formation energies of charged states, and of those with a shallow or localised carrier.", "The remaining notes are on the crystal's structure and ground state.", "The crystal lies 6 meV per atom above another structure of this formula, one from the Materials Project in space group P2_1/c."]}, "run_times": {"this_property": ["Our DFT code, r²SCAN single point (24 atoms, 60 k-points): 12 s on 4 vCPUs (AMD EPYC).", "Our DFT code, HSE06 single point with band energies (24 atoms, 36 k-points, bands at 2 k-points): 41 s on 16 vCPUs (AMD EPYC).", "Our DFT code, r²SCAN single point with band energies (24 atoms, 147 k-points, bands at 4 k-points): 20 s on 4 vCPUs (AMD EPYC).", "Our DFT code, r²SCAN DFPT Γ-point phonons, permittivity and Born charges with their ground state (24 atoms, 60 k-points, further k-points of its own for the field's response): 46 s on 16 vCPUs (AMD EPYC).", "pydefect, finite-size charge corrections, 30 runs: 2 to 3 s each on 4 vCPUs (AMD EPYC), summing to 72 s.", "Our DFT code, r²SCAN single point, 8 runs (120 atoms, 1 k-point): from 29 s (charged cell) to 74 s (spin-polarised, charged cell) on 4 vCPUs (Intel Xeon), summing to 6.1 min.", "Its runs, timed or not, include those on the perfect crystal, and any on an element, but not those behind its hull of competing phases."]}}